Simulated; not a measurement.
{"material": "amorphous SiO₂/largely crystalline HfO₂ with an oxide layer of 50% Dy and 50% Mg", "family": "dipole layers between amorphous silica and largely crystalline hafnia", "design": {"dopant": "Mg", "codopant": "Dy", "share": 50}, "added_cations_1e14_per_cm2": {"Dy": 3.63, "Mg": 3.63}, "method": "Learned potentials made this structure. NEP89 quenched the two films, and PET-MAD relaxed them, and then, with every mass set to 25 u, melted the middle of the stack at 5000 K, held it at 3200 K for 4.5 ps, cooled it to 1400 K in 9 ps and then to 100 K, and relaxed it. r²SCAN in our DFT code at 500 eV (PAW, Γ point, dipole correction) then relaxed it for up to 12 steps, towards 0.12 eV/Å. Atoms tagged 0 stayed where the potentials put them, and those tagged 2 moved as one body. The undoped stacks' and crystalline oxides' values were calculated beforehand in our DFT code, with the same PAW files. A threshold shift is the vacuum step of a blank, which is the same stack with a layer of HfO₂, less this stack's. The learned potential is poor for open 4f shells, so it melted Y in place of Dy, and only the DFT relaxation tells the two apart. There Dy is trivalent, with its 4f electrons held in the core, so their levels are left out of the gap.", "check_against_measurements": "This method missed its check: for six elements, differences between mean shifts were 0.32 V off, where 0.25 was allowed and predicting no change gives 0.44. That supports a large change's direction, and not its size. The other quantities are unchecked. Measured with Dy alone, in other stacks: about −0.25 V from a 1 nm cap, of which an unknown share reached the interface (Van Elshocht et al., Journal of Vacuum Science and Technology B 27, 209, 2009).", "limits": "There is no silicon channel, gate metal or fixed charge, and the layer was put at the interface by hand. The potentials have no explicit long-range electrostatics. PET-MAD's energies favour large dipoles more than r²SCAN's do, so it probably exaggerates differences between layers. The slab's free faces can set its gap. The melt's height is fixed by an assumed volume for each oxide, which the added thickness mostly repeats.", "note": "This is one small glass. Its step scatters from glass to glass by 0.6 to 1.2 V, depending on the layer, so only the mean of many is a prediction. A state's shares are as our DFT code divides it among the atoms, and another division would give other shares.", "caution": "Some of these results are doubtful; see the notes after them.", "zero_of_the_shifts": "The blank only adds HfO₂ to HfO₂, which should shift nothing, yet its vacuum step lies 0.26 ± 0.05 V from that of the stack with no layer, for an unknown cause. So the zero of these shifts is unsure by about that much, and those from the blank were mostly more negative than the measured ones.", "threshold_shift_of_all_cells_V": {"mean": -0.388, "standard_error": 0.078, "cells": 128, "mean_from_the_stack_with_no_layer": -0.124}, "r2SCAN": {"vacuum_step_hafnia_less_silica_eV": -1.278, "slab_gap_eV": 4.198, "highest_filled_state_shares": {"O": 0.95, "Si": 0.01, "Hf": 0.03, "Dy": 0.01, "Mg": 0.0}, "lowest_empty_state_shares": {"O": 0.41, "Si": 0.0, "Hf": 0.59, "Dy": 0.0, "Mg": 0.0}, "threshold_shift_V": 0.28, "largest_force_left_eV_per_angstrom": 0.114, "dopants": {"Dy": {"effective_coordination_number": 5.34, "oxygen_bond_angstrom": 2.261, "share_of_its_oxygens_on_Si": 0.42, "share_of_its_oxygens_on_Hf": 0.58}, "Mg": {"effective_coordination_number": 3.93, "oxygen_bond_angstrom": 1.986, "share_of_its_oxygens_on_Si": 0.44, "share_of_its_oxygens_on_Hf": 0.75}}, "Si_O_Si_bridges": 43, "oxygens_on_one_Si": 10, "O_O_bonds": 0}, "structure_from_the_learned_potentials": {"cell_angstrom": [10.5, 10.5, 29.0], "elements": "O O Si Si Si Si O Si O O O Si O O O O O O O O Si Si Si Si O O O O O O O Si O O O O O O Si O Si O O O Si Si Si Si O O Si Si Si O O O Si O O O O O O Si Si Si O O O O O O Hf O O O Hf O Hf O O Hf Hf O Hf O O O O Hf O Hf Hf O O O O O O O O O O O O O O O O Hf O O Hf Hf O Hf O O O O Hf Hf Hf O Hf Hf Hf Hf O O O O O O Hf O O O O Hf Hf O O Hf O O O O Dy O Dy Dy O Mg O Mg Mg O O O Mg Dy", "tags": "010000111110011101010010010000100010011011011011111011111011000100110000112111222221222122211122112221212111111212222112121212211211222112112121111111111111111111", "positions_angstrom": [[1.488, 1.186, 7.104], [3.652, 1.494, 10.023], [5.208, 3.607, 6.448], [2.001, 6.512, 8.669], [0.108, 1.765, 7.799], [2.524, 10.424, 6.878], [0.514, 3.585, 11.524], [7.912, 0.559, 12.088], [3.039, 2.83, 12.368], [3.766, 0.335, 12.4], [6.787, 1.624, 11.631], [10.142, 4.735, 8.099], [2.964, 9.984, 8.397], [10.124, 9.871, 10.022], [4.729, 9.578, 10.36], [5.612, 9.02, 12.968], [0.076, 7.246, 5.305], [8.524, 7.735, 13.152], [6.92, 10.474, 6.317], [3.253, 8.304, 12.148], [5.449, 0.636, 6.651], [6.545, 5.991, 6.59], [5.586, 5.491, 11.846], [3.738, 6.014, 6.313], [5.057, 3.62, 8.065], [6.666, 3.679, 9.904], [7.717, 6.801, 5.834], [5.443, 2.107, 5.972], [2.614, 6.814, 5.481], [1.752, 9.341, 5.947], [1.993, 7.08, 10.223], [5.653, 4.68, 9.128], [9.348, 0.839, 7.29], [1.266, 7.563, 7.673], [8.725, 7.642, 10.306], [9.539, 5.99, 7.278], [3.376, 6.123, 7.898], [0.767, 8.38, 12.554], [9.712, 4.322, 11.057], [9.103, 8.836, 6.42], [4.443, 9.365, 11.952], [0.177, 1.783, 9.41], [10.342, 3.314, 7.318], [9.451, 1.069, 11.839], [6.956, 3.2, 11.406], [9.23, 7.217, 6.234], [3.03, 1.533, 11.51], [7.804, 0.862, 15.145], [4.898, 5.471, 10.367], [9.306, 4.454, 9.472], [0.069, 0.796, 10.682], [4.172, 0.146, 9.276], [1.904, 7.402, 11.875], [8.435, 3.63, 11.804], [9.746, 5.819, 11.75], [2.078, 6.096, 12.836], [8.585, 6.92, 11.737], [7.96, 9.428, 8.514], [1.512, 0.778, 11.444], [7.7, 9.806, 11.116], [6.523, 4.466, 6.022], [3.907, 4.44, 5.885], [3.986, 0.092, 6.131], [8.639, 9.204, 9.95], [1.427, 7.761, 6.056], [8.323, 10.082, 7.088], [5.882, 3.977, 12.347], [5.008, 6.291, 13.103], [5.176, 6.732, 6.123], [1.083, 5.178, 8.709], [6.45, 5.825, 8.241], [5.37, 0.556, 8.27], [7.974, 3.589, 19.241], [2.831, 4.62, 15.126], [7.541, 4.217, 21.873], [5.794, 5.478, 15.492], [6.292, 0.348, 18.083], [7.412, 6.44, 17.616], [7.542, 7.998, 23.252], [0.546, 6.752, 21.67], [4.042, 4.223, 21.882], [5.792, 5.334, 22.156], [4.04, 8.001, 23.258], [7.85, 9.708, 18.159], [5.792, 0.09, 22.164], [0.542, 4.222, 21.882], [9.291, 1.452, 23.645], [5.961, 5.341, 20.042], [2.291, 1.457, 23.652], [4.041, 2.753, 23.276], [5.792, 1.454, 23.642], [0.878, 7.146, 19.393], [7.632, 7.024, 19.495], [2.854, 7.788, 19.54], [2.292, 9.149, 23.689], [2.292, 3.902, 23.695], [0.991, 9.244, 15.315], [3.925, 5.473, 17.74], [9.288, 3.898, 23.694], [0.544, 9.476, 21.872], [4.034, 1.504, 21.689], [5.655, 10.368, 19.987], [2.29, 6.707, 23.636], [0.236, 4.552, 15.699], [7.54, 1.5, 21.687], [8.473, 4.041, 17.332], [3.527, 7.407, 15.982], [5.418, 7.631, 18.916], [9.452, 7.954, 19.232], [6.803, 6.879, 14.112], [6.693, 2.187, 18.519], [4.03, 6.752, 21.672], [9.723, 9.392, 17.386], [0.544, 7.999, 23.257], [5.794, 9.145, 23.684], [2.292, 0.095, 22.17], [7.542, 9.472, 21.866], [2.365, 0.159, 20.054], [4.198, 9.978, 17.706], [4.04, 9.476, 21.872], [4.094, 6.097, 19.623], [0.541, 2.752, 23.277], [5.41, 6.804, 16.89], [9.293, 6.702, 23.624], [2.054, 4.75, 16.899], [9.292, 5.333, 22.156], [2.291, 5.339, 22.161], [3.884, 9.496, 19.605], [2.198, 5.432, 20.037], [5.795, 3.899, 23.695], [6.174, 8.117, 15.515], [9.493, 2.59, 19.634], [5.79, 6.705, 23.623], [0.543, 1.504, 21.689], [7.542, 2.75, 23.273], [0.616, 5.979, 17.809], [8.839, 5.434, 19.916], [9.29, 9.143, 23.682], [0.136, 0.663, 17.823], [9.345, 5.804, 16.566], [9.293, 0.089, 22.165], [1.589, 3.026, 17.631], [7.54, 6.746, 21.668], [2.611, 9.068, 16.491], [8.105, 2.438, 15.129], [9.487, 7.756, 16.1], [9.098, 0.171, 15.814], [7.072, 6.244, 11.835], [1.476, 3.872, 13.451], [3.445, 10.157, 15.055], [0.992, 1.849, 19.389], [10.266, 2.259, 16.215], [0.952, 1.886, 14.474], [7.205, 4.061, 15.653], [8.212, 5.626, 14.879], [5.35, 9.8, 14.748], [3.467, 6.221, 14.277], [1.131, 8.656, 17.967], [7.666, 0.232, 13.645], [6.405, 0.516, 15.924], [10.17, 8.154, 14.24], [1.76, 0.014, 13.732]]}, "structure_after_r2SCAN": {"cell_angstrom": [10.5, 10.5, 29.0], "elements": "O O Si Si Si Si O Si O O O Si O O O O O O O O Si Si Si Si O O O O O O O Si O O O O O O Si O Si O O O Si Si Si Si O O Si Si Si O O O Si O O O O O O Si Si Si O O O O O O Hf O O O Hf O Hf O O Hf Hf O Hf O O O O Hf O Hf Hf O O O O O O O O O O O O O O O O Hf O O Hf Hf O Hf O O O O Hf Hf Hf O Hf Hf Hf Hf O O O O O O Hf O O O O Hf Hf O O Hf O O O O Dy O Dy Dy O Mg O Mg Mg O O O Mg Dy", "tags": "010000111110011101010010010000100010011011011011111011111011000100110000112111222221222122211122112221212111111212222112121212211211222112112121111111111111111111", "positions_angstrom": [[1.488, 1.186, 7.104], [3.676, 1.502, 10.016], [5.208, 3.607, 6.448], [2.001, 6.512, 8.669], [0.108, 1.765, 7.799], [2.524, 10.424, 6.878], [0.527, 3.538, 11.44], [7.925, 0.495, 12.018], [3.028, 2.797, 12.369], [3.786, 0.311, 12.372], [6.814, 1.568, 11.538], [10.142, 4.735, 8.099], [2.964, 9.984, 8.397], [10.157, 9.817, 9.974], [4.714, 9.545, 10.334], [5.597, 8.942, 12.92], [0.076, 7.246, 5.305], [8.492, 7.695, 13.052], [6.92, 10.474, 6.317], [3.205, 8.31, 12.154], [5.449, 0.636, 6.651], [6.545, 5.991, 6.59], [5.579, 5.429, 11.794], [3.738, 6.014, 6.313], [5.057, 3.62, 8.065], [6.682, 3.685, 9.888], [7.717, 6.801, 5.834], [5.443, 2.107, 5.972], [2.614, 6.814, 5.481], [1.752, 9.341, 5.947], [2.005, 7.084, 10.205], [5.653, 4.68, 9.128], [9.348, 0.839, 7.29], [1.266, 7.563, 7.673], [8.759, 7.573, 10.226], [9.539, 5.99, 7.278], [3.376, 6.123, 7.898], [0.711, 8.381, 12.454], [9.712, 4.272, 11.022], [9.103, 8.836, 6.42], [4.424, 9.331, 11.922], [0.168, 1.758, 9.403], [10.342, 3.314, 7.318], [9.469, 0.996, 11.8], [6.974, 3.152, 11.37], [9.23, 7.217, 6.234], [3.044, 1.513, 11.496], [7.77, 0.782, 15.038], [4.842, 5.412, 10.347], [9.287, 4.442, 9.451], [0.089, 0.74, 10.645], [4.172, 0.146, 9.276], [1.87, 7.397, 11.843], [8.455, 3.554, 11.775], [9.728, 5.759, 11.729], [2.009, 6.088, 12.8], [8.57, 6.858, 11.656], [7.96, 9.428, 8.514], [1.539, 0.732, 11.387], [7.726, 9.722, 11.078], [6.523, 4.466, 6.022], [3.907, 4.44, 5.885], [3.986, 0.092, 6.131], [8.676, 9.145, 9.913], [1.427, 7.761, 6.056], [8.323, 10.082, 7.088], [5.906, 3.927, 12.325], [4.982, 6.257, 13.012], [5.176, 6.732, 6.123], [1.083, 5.178, 8.709], [6.45, 5.825, 8.241], [5.37, 0.556, 8.27], [7.963, 3.48, 19.047], [2.848, 4.504, 14.996], [7.542, 4.035, 21.67], [5.782, 5.434, 15.344], [6.281, 0.224, 17.942], [7.412, 6.324, 17.454], [7.543, 7.816, 23.049], [0.548, 6.569, 21.468], [4.043, 4.041, 21.68], [5.794, 5.152, 21.954], [4.041, 7.819, 23.055], [7.838, 9.583, 18.03], [5.793, -0.092, 21.962], [0.543, 4.04, 21.68], [9.293, 1.27, 23.442], [5.965, 5.126, 19.84], [2.292, 1.275, 23.45], [4.043, 2.571, 23.073], [5.793, 1.272, 23.44], [0.866, 6.988, 19.22], [7.637, 6.911, 19.327], [2.856, 7.586, 19.327], [2.293, 8.967, 23.486], [2.293, 3.72, 23.493], [0.942, 9.166, 15.206], [3.919, 5.344, 17.545], [9.289, 3.715, 23.491], [0.546, 9.294, 21.67], [4.035, 1.322, 21.487], [5.651, 10.206, 19.818], [2.291, 6.525, 23.433], [0.235, 4.444, 15.52], [7.541, 1.317, 21.484], [8.47, 3.93, 17.137], [3.5, 7.321, 15.838], [5.423, 7.462, 18.811], [9.452, 7.83, 19.065], [6.774, 6.866, 14.005], [6.694, 2.064, 18.341], [4.031, 6.57, 21.469], [9.713, 9.271, 17.247], [0.545, 7.817, 23.054], [5.795, 8.963, 23.481], [2.293, -0.087, 21.967], [7.543, 9.29, 21.663], [2.373, -0.03, 19.852], [4.227, 9.799, 17.546], [4.041, 9.294, 21.67], [4.086, 5.882, 19.443], [0.543, 2.57, 23.074], [5.405, 6.72, 16.766], [9.294, 6.52, 23.422], [2.045, 4.615, 16.746], [9.293, 5.151, 21.954], [2.292, 5.157, 21.958], [3.896, 9.295, 19.435], [2.196, 5.227, 19.84], [5.796, 3.717, 23.492], [6.158, 8.066, 15.442], [9.491, 2.473, 19.406], [5.791, 6.523, 23.42], [0.545, 1.322, 21.487], [7.543, 2.568, 23.07], [0.61, 5.855, 17.625], [8.851, 5.308, 19.724], [9.292, 8.96, 23.48], [0.151, 0.53, 17.685], [9.332, 5.693, 16.387], [9.294, -0.093, 21.963], [1.577, 2.884, 17.449], [7.541, 6.564, 21.466], [2.571, 8.962, 16.363], [8.07, 2.353, 14.98], [9.469, 7.654, 15.956], [9.057, 0.105, 15.727], [7.052, 6.194, 11.724], [1.409, 3.803, 13.412], [3.394, 10.106, 14.974], [1.005, 1.71, 19.218], [10.205, 2.177, 16.126], [0.903, 1.81, 14.389], [7.166, 3.984, 15.45], [8.193, 5.552, 14.711], [5.284, 9.732, 14.692], [3.44, 6.136, 14.178], [1.11, 8.522, 17.831], [7.648, 0.133, 13.553], [6.373, 0.438, 15.811], [10.14, 8.093, 14.118], [1.727, -0.038, 13.651]]}, "notes_on_the_results": {"known_limit": "Where our DFT code holds a lanthanide's 4f shell in the core, it uses pslibrary's PAW files with an added f projector. That projector was set by agreement with VASP, so a repeat in VASP isn't wholly independent. "}, "run_times": ["melt and quench of 2 cells with the learned potential PET-MAD, 64 runs (162 atoms): 2,444 to 7,464 s each on 4 vCPUs (AMD EPYC, Intel Xeon).", "r²SCAN relaxation in our DFT code, 128 runs (162 atoms): 111 to 1,557 s each on 16 vCPUs (AMD EPYC, Intel Xeon).", "HSE06 single point in our DFT code, 4 runs (162 atoms): 434 to 1,188 s each on 16 vCPUs (AMD EPYC, Intel Xeon)."]}